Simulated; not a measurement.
{"formula": "Al7C3N3", "space_group": "P6_3mc", "property": "a calculation that gave no result", "of": {"calculation": "a search for hops corrected by DFT", "settings": {"ion": "N", "by": "vacancy", "directions": 1}}, "method": {"name": "a search for hops corrected by DFT, for the crystal as relaxed in r²SCAN", "program": "UPET 0.3.1, and the DFT code"}, "structure": {"cell": {"a": 3.232, "c": 31.858}, "sites": [["Al", "2a", 0, 0, 0], ["Al", "2a", 0, 0, 0.1302], ["Al", "2a", 0, 0, 0.2807], ["Al", "2b", "1/3", "2/3", 0.0726], ["Al", "2b", "1/3", "2/3", 0.2019], ["Al", "2b", "1/3", "2/3", 0.3589], ["Al", "2b", "1/3", "2/3", 0.9206], ["C", "2a", 0, 0, 0.0601], ["C", "2a", 0, 0, 0.3888], ["C", "2b", "1/3", "2/3", 0.1409], ["N", "2a", 0, 0, 0.2231], ["N", "2b", "1/3", "2/3", 0.3012], ["N", "2b", "1/3", "2/3", 0.9773]], "relaxed_in": "r²SCAN", "starting_structure": "a measured one from the Crystallography Open Database"}, "ground_state": {"method": "r²SCAN", "program": "dft", "energy_above_hull_meV_per_atom": 110, "magnetic_order": "none"}, "notes_on_the_results": {"notes": ["No barrier is given for N by vacancies, since DFT didn't settle the saddle in 10 steps from the learned potential's structure. The search ran in the learned potential PET-MAD, in a supercell of 182 atoms that repeats every 8.6 Å, with the crystal's lattice held. The vacancy is neutral, since the crystal is a metal. As the potential relaxes it in this supercell, without DFT, the vacancy is lowest at N3. It is 0.30 eV higher at N1 and 0.90 eV higher at N2. Energies are counted from the vacancy's lowest form, and the potential's values, in the same supercell, are in brackets. Those values and all of the potential's other figures below come from structures that the potential relaxed and DFT didn't. The vacancy's hop calculated in r²SCAN is one from N3 to N3, of 3.23 Å along a, with its saddle at 4.02 eV (2.76). DFT's steps broke off before they had settled the saddle at 4.02 eV, so that energy is only the last step's, and is no result. The potential's own energies, on structures that it relaxed and DFT didn't, give 2.76 eV in this supercell. Taken as they stand, DFT's give a path in the ab plane at 4.02 eV. That figure comes from a run that broke down, so it is no result. In the supercell the potential has 2.76 eV for the saddle that limits its own easiest path, and on the same structures, with no atom moved, a second potential, PET-OMat, has 1.60 eV."]}, "run_times": {"this_calculation": ["The learned potential PET-MAD, relaxations and nudged elastic bands for a vacancy's hops, then single points of the smaller cell in PET-OMat (181 atoms, at least 2 paths, minima and saddles relaxed again with 363 atoms): 6.5 min on 16 vCPUs (AMD EPYC).", "The learned potential PET-MAD, finite-difference Hessian to precondition DFT's steps, 2 runs (181 atoms): 5.8 to 5.9 min each on 4 vCPUs (Intel Xeon).", "r²SCAN single point, 13 runs (181 atoms, 30 k-points): 3.0 to 7.1 min each on 16 vCPUs, summing to 52 min.", "Together these used 16 vCPU-hours."]}}